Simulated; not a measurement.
{"formula": "Ca(SH)Br", "space_group": "P6_3mc", "property": "effective masses", "method": {"name": "r²SCAN+rVV10 without spin–orbit coupling or phonons, as the bare bands' conductivity masses, averaged over each edge's carriers at 300 K", "program": "The DFT code and BoltzTraP2 26.3.1", "known_error": "In our tests against HSE06 with spin–orbit coupling, r²SCAN's mean masses were 8% off for the electrons of 12 semiconductors and 13% off for the holes of nine, which were mostly too light."}, "notes": ["A carrier's mass is the harmonic mean over directions.", "The distance to the next band is the least at one k-point, among the states within 0.1 eV of the edge.", "Spin–orbit coupling splits a degenerate valence top, and can make the holes' density-of-states mass lighter.", "The remaining notes are on the crystal's structure and ground state.", "The gap in r²SCAN+rVV10 is typically 20 to 30% too narrow, by our tests."], "caution": "Some of these results are doubtful; see the notes after them.", "structure": {"cell": {"a": 4.305, "c": 12.145}, "sites": [["Ca", "2b", "1/3", "2/3", 0], ["H", "2a", 0, 0, 0.2123], ["S", "2a", 0, 0, 0.1019], ["Br", "2b", "1/3", "2/3", 0.365]], "relaxed_in": "r²SCAN+rVV10", "starting_structure": "a calculated one, made by putting other elements into a structure from the Materials Project or the Crystallography Open Database and relaxing it with the learned potential PET-OMat"}, "values": {"electron_mass_mₑ": 0.88, "electron_masses_by_direction_mₑ": {"in the ab plane": 0.72, "along c": 1.6}, "electron_density_of_states_mass_mₑ": 2.1, "effective_density_of_conduction_states_at_300_K_per_cm3": 7.8e+19, "conduction_bottom_at": "M", "distance_to_the_next_conduction_band_eV": 0.11, "hole_mass_mₑ": 2.5, "hole_masses_by_direction_mₑ": {"in the ab plane": 2.1, "along c": 4.2}, "hole_density_of_states_mass_mₑ": 3.9, "effective_density_of_valence_states_at_300_K_per_cm3": 1.9e+20, "valence_top_at": "Γ", "distance_to_the_next_valence_band_eV": 0.0}, "ground_state": {"method": "r²SCAN+rVV10", "program": "dft", "energy_above_hull_meV_per_atom": 29, "magnetic_order": "none"}, "notes_on_the_results": {"notes": ["Two bands meet at the valence top, to within 5 meV.", "HSE06 puts the conduction bottom at Γ, so the electrons' masses may differ from these."]}, "run_times": {"this_property": ["r²SCAN+rVV10 single point with band energies (8 atoms, 54 k-points, bands at 42 k-points): 13 s on 4 vCPUs (Intel Xeon).", "r²SCAN+rVV10 single point with band energies, 4 runs (8 atoms, 54 k-points): from 8 s (bands at 169 k-points) to 16 s (bands at 320 k-points) on 16 vCPUs (Intel Xeon), summing to 47 s.", "BoltzTraP2, band interpolation and Boltzmann transport (8 atoms, 6 bands, 339 irreducible k-points): 7 s on 4 vCPUs (Intel Xeon).", "Together these used 14 vCPU-minutes."]}}